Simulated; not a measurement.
{"series": "AlCl2* → AlCl* + Cl* on CoAl(110)", "what_changes": "the layer that covers the face", "about": "These values are gathered from the members' own records, and the series may have further members that aren't given here. A pair of members is compared in the methods that have both. The methods disagree on it if two put it in opposite orders, each by more than any stated margin, and it's otherwise too close to tell if one is within that margin. Signs are counted likewise. A percentage is null where the mean size is within the margin. Agreement between methods doesn't show that they're right.", "quantities": [{"quantity": "the top above the reactants, in eV", "methods_and_checks": ["Plane-wave PAW DFT. rev-vdW-DF2 made the structures and vibrations, from starts that learned potentials proposed, and r²SCAN+rVV10, optB88-vdW and RPBE are single points on those structures. optB88-vdW is close kin to rev-vdW-DF2, so their agreement shows little. RPBE has no dispersion, so it binds large fragments too weakly, to the slab and to each other. A star marks what is adsorbed. Energies are electronic, with no zero-point energy unless they say so. PET-MAD ran with D3 dispersion. A covered cell keeps its whole layer, and no barrier to getting through that is counted. Against 15 barriers of small molecules on Ru, Rh, Ir and NiAl, derived from measurements (three are those of functionals that match molecular beams, one of them RPBE), the mean absolute error was 0.41 eV (46% of the mean size) in rev-vdW-DF2, 0.50 (55%) in r²SCAN+rVV10, 0.35 (39%) in optB88-vdW and 0.16 (18%) in RPBE. On average rev-vdW-DF2 put the 7 from the gas 0.56 eV (77%) too low, the 5 splittings on the surface 0.29 eV (31%) too low and the 3 recombinations 0.28 eV (22%) too high. In rev-vdW-DF2, 29 differences between them of over 0.2 eV (0.87 on average) were 58% off, and 86% had the right sign. So rev-vdW-DF2 missed our pass mark (0.2 eV and 25%, with differences under 50% off and 85% right in sign). RPBE met it. Trends between faces are barely tested. No measured case had a halogen, a precursor or a large ligand, or was on Mo or a silicide. That check is of clean faces. Among spectators only two values were checked, water's binding among O on Ru and CO's barrier to burning among O on Rh (with 0.44 of a layer, against the measured 0.5), and the mean absolute error was 0.18 eV (20% of the mean size) in rev-vdW-DF2, 0.33 (37%) in r²SCAN+rVV10, 0.18 (21%) in optB88-vdW and 0.27 (30%) in RPBE. These are too few for a pass."], "members": [{"member": "none", "rev-vdW-DF2": 0.19, "r²SCAN+rVV10": 0.22, "optB88-vdW": 0.21, "RPBE": 0.23}, {"member": "P*, 5 in the cell, or 5.5 a nm²", "note": "Its own record lists doubts.", "rev-vdW-DF2": 1.0, "r²SCAN+rVV10": 1.09, "optB88-vdW": 1.05, "RPBE": 1.0}], "agreement": {"margin": 0.05, "all methods but RPBE": {"on_each_member's_sign": {"agree": 2, "disagree": 0}, "on_each_pair's_order": {"agree": 1, "disagree": 0}}, "all methods": {"on_each_member's_sign": {"agree": 2, "disagree": 0}, "on_each_pair's_order": {"agree": 1, "disagree": 0}}, "r²SCAN+rVV10 against rev-vdW-DF2": {"on_each_member's_sign": {"agree": 2, "disagree": 0}, "on_each_pair's_order": {"agree": 1, "disagree": 0}, "mean_difference": 0.06, "mean_absolute_difference_as_percent_of_the_mean_size": 10.1, "mean_absolute_difference_in_changes_between_members_as_percent_of_their_mean_size": 7.4}, "optB88-vdW against rev-vdW-DF2": {"on_each_member's_sign": {"agree": 2, "disagree": 0}, "on_each_pair's_order": {"agree": 1, "disagree": 0}, "mean_difference": 0.035, "mean_absolute_difference_as_percent_of_the_mean_size": 5.9, "mean_absolute_difference_in_changes_between_members_as_percent_of_their_mean_size": 3.7}, "RPBE against rev-vdW-DF2": {"on_each_member's_sign": {"agree": 2, "disagree": 0}, "on_each_pair's_order": {"agree": 1, "disagree": 0}, "mean_difference": 0.02, "mean_absolute_difference_as_percent_of_the_mean_size": 3.4, "mean_absolute_difference_in_changes_between_members_as_percent_of_their_mean_size": 4.9}}}]}